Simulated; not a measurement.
{"formula": "Pb2IBrF2", "space_group": "P4mm", "property": "effective masses", "method": {"name": "r²SCAN+rVV10 without spin–orbit coupling or phonons, as the bare bands' conductivity masses, averaged over each edge's carriers at 300 K", "program": "The DFT code and BoltzTraP2 26.3.1", "known_error": "Without spin–orbit coupling, masses in compounds of Tl, Pb, Bi, Po or At can be far off, and in our tests on two lead chalcogenides were about four times the measured ones or more."}, "notes": ["A carrier's mass is the harmonic mean over directions.", "The distance to the next band is the least at one k-point, among the states within 0.1 eV of the edge.", "Spin–orbit coupling on its heavy atoms can change the masses markedly.", "The remaining notes are on the crystal's structure and ground state.", "Without spin–orbit coupling, the gap in r²SCAN+rVV10 of a halide of Tl or Pb is typically about 10% too narrow.", "With spin–orbit coupling a gap in r²SCAN+rVV10 is usually too narrow, so it needn't be nearer the real one than the gap without."], "caution": "The crystal's structure or ground state is in some doubt; see the notes after the results.", "structure": {"cell": {"a": 4.193, "c": 8.175}, "sites": [["Pb", "1a", 0, 0, 0], ["Pb", "1b", 0.5, 0.5, 0.3519], ["I", "1a", 0, 0, 0.5451], ["Br", "1b", 0.5, 0.5, 0.8608], ["F", "2c", 0.5, 0, 0.1809]], "relaxed_in": "r²SCAN+rVV10", "starting_structure": "a calculated one, made by putting other elements into a structure from the Materials Project or the Crystallography Open Database and relaxing it with the learned potential PET-OMat"}, "values": {"electron_mass_mₑ": 0.39, "electron_masses_by_direction_mₑ": {"in the ab plane": 0.38, "along c": 0.42}, "electron_density_of_states_mass_mₑ": 0.39, "effective_density_of_conduction_states_at_300_K_per_cm3": 6e+18, "conduction_bottom_at": "Z", "distance_to_the_next_conduction_band_eV": 1.62, "hole_mass_mₑ": 1.1, "hole_masses_by_direction_mₑ": {"in the ab plane": 1.1, "along c": 0.99}, "hole_density_of_states_mass_mₑ": 1.2, "effective_density_of_valence_states_at_300_K_per_cm3": 3.1e+19, "valence_top_at": "Z", "distance_to_the_next_valence_band_eV": 0.39}, "ground_state": {"method": "r²SCAN+rVV10", "program": "dft", "energy_above_hull_meV_per_atom": 5, "magnetic_order": "none"}, "notes_on_the_results": {"notes": ["The remaining notes are on the crystal's structure and ground state.", "The crystal's strongest bonds, judged by their lengths, formed layers before its relaxation, and now form a three-dimensional network."]}, "run_times": {"this_property": ["r²SCAN+rVV10 single point with band energies, 2 runs (6 atoms, 64 k-points): 7 s (bands at 50 k-points) and 7 s (bands at 23 k-points) on 4 vCPUs (Intel Xeon).", "r²SCAN+rVV10 single point with band energies, 4 runs (6 atoms, 64 k-points): from 8 s (bands at 203 k-points) to 11 s (bands at 320 k-points) on 16 vCPUs (AMD EPYC), summing to 35 s.", "BoltzTraP2, band interpolation and Boltzmann transport (6 atoms, 3 bands, 498 irreducible k-points): 15 s on 4 vCPUs (Intel Xeon).", "Together these used 11 vCPU-minutes."]}}